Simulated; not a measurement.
{"formula": "Ba2AgGe", "space_group": "P2_1/m", "property": "relaxed structure and formation energy", "method": {"name": "r²SCAN", "program": "dft", "known_error": "On alloys and other crystals with few anions or none in our tests, it missed measured formation enthalpies by 0.05 eV per atom and volumes by 1.5% on average. Its competing phases and elements may have used any of our builds. Put on one zero, their energies agreed within 0.13 meV per atom in nine of ten, but about one magnetic run in fifty ended in another state."}, "notes": ["A learned potential took the relaxation's first steps, and DFT finished it. No distortion of lower symmetry was looked for, except any that an order of spins or orbitals brings, so the crystal may be unstable against one.", "The hull is built from a list of measured and predicted phases of these elements, in the same method. Most of those were relaxed by a learned potential and then loosely by DFT, which in a few left the potential's cell as it was.", "In our tests the cohesive energies of 22 transition metals missed by 0.4 eV per atom on average, and a compound carries its elements' errors in proportion.", "The states at the Fermi level are averaged over about 0.1 eV.", "A label such as Ba1 counts that element's sites, in the structure's order.", "The formation energy is relative to bcc Ba, fcc Ag and diamond Ge.", "Our list of phases has no other structure of this formula, so none was compared."], "values": {"formation_energy_eV_per_atom": -0.451, "energy_above_hull_meV_per_atom": 78, "cohesive_energy_eV_per_atom": 3.16, "band_gap_eV": 0.0, "states_at_fermi_level_per_eV_per_atom": 0.69, "unenhanced_sommerfeld_coefficient_mJ_per_K2_per_mol_of_atoms": 1.62, "density_g_per_cm3": 5.38, "volume_Å3_per_atom": 35.1, "magnetic_order": "none", "dimensions_of_bonding": 3, "is_polar": false, "nearest_neighbours_Å": {"Ag–Ge": 2.8, "Ba–Ag": 3.29}, "neighbours": {"Ba1": "4 Ag (1 at 3.29, 2 at 3.55 and 1 at 3.89 Å), 3 Ge (1 at 3.43 and 2 at 3.48 Å) and 6 Ba (2 at 4.14, 2 at 4.32 and 2 at 4.41 Å)", "Ba2": "3 Ag (1 at 3.33 and 2 at 3.55 Å), 4 Ge (1 at 3.49, 2 at 3.51 and 1 at 3.59 Å) and 6 Ba (2 at 4.26 and 4 at 4.32 Å)", "Ag": "2 Ge at 2.80 Å (119° apart) and 7 Ba at 3.29 to 3.89 Å", "Ge": "2 Ag at 2.80 Å (119° apart) and 7 Ba at 3.43 to 3.59 Å"}, "lowest_mixture_of_other_formulas": [{"formula": "BaAg2", "space_group": "P6/mmm", "share_of_atoms": 0.375, "formation_energy_eV_per_atom": -0.291, "structure_is_from": "the Materials Project"}, {"formula": "Ba2Ge", "space_group": "Pnma", "share_of_atoms": 0.375, "formation_energy_eV_per_atom": -0.64, "structure_is_from": "the Materials Project"}, {"formula": "BaGe", "space_group": "Cmcm", "share_of_atoms": 0.25, "formation_energy_eV_per_atom": -0.719, "structure_is_from": "the Materials Project"}], "energy_above_that_mixture_meV_per_atom": 78}, "structure": {"cell": {"a": 6.617, "b": 4.827, "c": 9.357, "beta": 110.03}, "sites": [["Ba", "2e", 0.2036, 0.25, 0.4314], ["Ba", "2e", 0.7114, 0.25, 0.9271], ["Ag", "2e", 0.6762, 0.25, 0.2733], ["Ge", "2e", 0.15, 0.25, 0.7836]], "relaxed_in": "r²SCAN", "before_relaxation": {"source": "a calculated one from the Alexandria database", "space_group": "P2_1/m", "cell": {"a": 6.645, "b": 4.862, "c": 9.406, "beta": 109.72}, "sites": [["Ba", "2e", 0.2036, 0.25, 0.4299], ["Ba", "2e", 0.7141, 0.25, 0.9282], ["Ag", "2e", 0.6708, 0.25, 0.2748], ["Ge", "2e", 0.1519, 0.25, 0.7833]]}}, "notes_on_the_results": {"notes": ["The BaAg₂ in the mixture lies 7 meV per atom below a measured form, which is in space group Imma (COD 2009180).", "No moments survive from a start with parallel spins."]}, "run_times": {"relaxation_and_ground_state": ["The learned potential PET-MAD, first guess at the structure, which DFT may not use (8 atoms): 15 s on 4 vCPUs (AMD EPYC).", "r²SCAN single point, 3 runs (8 atoms): from 13 s (120 k-points, light settings) to 24 s (36 k-points, spin-polarised) on 4 vCPUs (AMD EPYC), summing to 60 s.", "r²SCAN relaxation, 3 runs (8 atoms): from 13 s (150 k-points, 4 steps) to 28 s (150 k-points, spin-polarised, 4 steps) on 16 vCPUs (AMD EPYC), summing to 64 s.", "r²SCAN single point with band energies (8 atoms, 160 k-points, bands at 256 k-points): 13 s on 16 vCPUs (AMD EPYC).", "Together these used 26 vCPU-minutes."]}}